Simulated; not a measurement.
{"formula": "K4LiPa3Se8", "space_group": "R-3m", "property": "electric field gradients and quadrupole couplings", "method": {"name": "r²SCAN+rVV10", "program": "dft", "known_error": "In our tests on 74 crystals, none a known magnet or with a U, 83 quadrupole couplings lay typically 10% from the measured ones, but small ones can be far off, and in four salts with nearly degenerate d orbitals Fe's Mössbauer splittings were mostly 1.6 to 3 times too large."}, "notes": ["The gradients are for atoms at rest. Vzz is the tensor's principal value of largest size. A coupling is the size of eQVzz/h, for the isotope's tabulated quadrupole moment Q (Stone, IAEA, INDC(NDS)-0833, 2021). A site's number counts its element's sites in the structure's order.", "Spin–orbit coupling is left out, which can move the gradients at and beside Pa. In our tests it moved some heavy elements' by next to nothing, and Bi's in Bi₂Se₃ by over half.", "The gradients are those of the magnetic state, whose order, uneven filling of the orbitals or slight distortion can give a site a gradient or an asymmetry that the structure's symmetry forbids. Where it makes a site's atoms differ, the largest is given. An NQR line leaves out the hyperfine field of that order, which would split it.", "The remaining notes are on the crystal's structure and ground state.", "Few compounds of Pa have been made, so a missing competing phase is likelier than usual.", "A partly filled 5f shell has several states in r²SCAN, and a calculation can end in one that is up to 0.1 eV per atom above the lowest, with another gap and another ranking of the magnetic orders.", "r²SCAN puts the filled 5f levels of protactinium too high and the empty ones too low, which can close a gap, and then makes its magnetic order unreliable.", "r²SCAN+rVV10 can give a metal moments that are too large, or that the real one lacks, and can choose the wrong order."], "caution": "Some of these results are doubtful; see the notes after them.", "structure": {"cell": {"a": 8.394, "c": 22.807}, "sites": [["K", "3a", 0, 0, 0], ["K", "9e", 0.5, 0, 0], ["Li", "3b", 0, 0, 0.5], ["Pa", "9d", 0.5, 0, 0.5], ["Se", "6c", 0, 0, 0.238], ["Se", "18h", 0.1643, 0.8357, 0.0973]], "relaxed_in": "r²SCAN+rVV10", "starting_structure": "a calculated one from the Alexandria database"}, "values": {"sites": {"K1": {"Vzz_1e21_V_per_m2": -1.67, "asymmetry": 0.0, "isotope": "39K", "quadrupole_coupling_size_MHz": 2.44, "highest_NQR_line_MHz": 1.22}, "K2": {"Vzz_1e21_V_per_m2": -1.4, "asymmetry": 0.14, "isotope": "39K", "quadrupole_coupling_size_MHz": 2.04, "highest_NQR_line_MHz": 1.02}, "Li": {"Vzz_1e21_V_per_m2": 0.01}, "Pa": {"Vzz_1e21_V_per_m2": null}, "Se1": {"Vzz_1e21_V_per_m2": -0.02}, "Se2": {"Vzz_1e21_V_per_m2": -0.78, "asymmetry": 0.7}}}, "ground_state": {"method": "r²SCAN+rVV10", "program": "dft", "energy_above_hull_meV_per_atom": 34, "magnetic_order": "ferromagnetic", "kind_of_order_is_decided_in_this_method": false}, "notes_on_the_results": {"notes": ["In 10²¹ V/m², Vzz comes out as +8.32 (asymmetry 0.36) at Pa. That isn't given as a value, since the f shell may be partly filled, and this calculation can't be relied on for which of its orbitals are filled.", "At K1, K2, Se1 and Se2, a coarser mesh of k-points may change the gradient by up to a quarter, or by 0.04 × 10²¹ V/m² where it is small.", "At Li the asymmetry comes out as 0.00, with Vzz along c, and 7Li's coupling and highest NQR line as 0.011 and 0.006 MHz. Only Vzz is given as a value, and it shows only that the gradient is near zero, since in a metal so small a one may be mostly the k-mesh's noise.", "At Se1 the asymmetry comes out as 0.00. Only Vzz is given as a value, and it shows only that the gradient is near zero, since in a metal so small a one may be mostly the k-mesh's noise.", "The remaining notes are on the crystal's structure and ground state.", "The ground state's moments on protactinium are the spins alone, without the orbital moments that spin–orbit coupling brings. The real moments on protactinium, and their order, may be quite different, or they may vanish.", "The magnetic order is undecided, since the lowest states are too close to rank with confidence."]}, "run_times": {"this_property": ["r²SCAN+rVV10 single point with electric field gradients, 2 runs (16 atoms, spin-polarised): 1.8 min (6×6×6 k-mesh) and 2.8 min (432 k-points) on 16 vCPUs (Intel Xeon)."]}}